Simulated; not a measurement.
{"formula": "Zr4C2SbTe", "space_group": "P-6m2", "property": "plasma frequency and Fermi velocity", "method": {"name": "r²SCAN", "program": "The DFT code and BoltzTraP2 26.3.1", "known_error": "In our tests on 28 metals, its plasma frequencies missed the measured ones by 13% in the median and were mostly too high, most of all in the magnets Fe and FeSn, at 1.7 and 2.6 times the measured."}, "notes": ["BoltzTraP2 interpolated the bands from 120 irreducible k-points. The sums over the Fermi surface are at 300 K, without spin–orbit coupling. The plasma frequency is Drude's, unscreened. All electrons are taken to have one mean free path λ, which isn't calculated. Correlations that make electrons heavier are left out."], "values": {"plasma_frequency_eV": 3.67, "rms_fermi_velocity_1e5_m_per_s": 4.86, "resistivity_times_mean_free_path_1e-16_ohm_m2": 19.4, "lowest_plasma_frequency_eV": 2.66, "highest_plasma_frequency_eV": 4.08, "resistivity_times_mean_free_path_along_best_axis_1e-16_ohm_m2": 15.3, "resistivity_times_mean_free_path_along_worst_axis_1e-16_ohm_m2": 41.9}, "structure": {"cell": {"a": 3.517, "c": 13.554}, "sites": [["Zr", "2g", 0, 0, 0.341], ["Zr", "2h", "1/3", "2/3", 0.164], ["C", "2i", "2/3", "1/3", 0.2525], ["Sb", "1a", 0, 0, 0], ["Te", "1d", "1/3", "2/3", 0.5]], "relaxed_in": "r²SCAN", "starting_structure": "a calculated one from the Open Quantum Materials Database"}, "ground_state": {"method": "r²SCAN", "program": "dft", "energy_above_hull_meV_per_atom": 12, "magnetic_order": "none"}, "notes_on_the_results": {"notes": ["The plasma frequency is 4.08 eV in the ab plane and 2.66 along c, with a root mean square of 3.67. On their own k-mesh, these sums have 0.39 states per eV and atom at the Fermi level.", "The resistivity times λ is 15.3 × 10⁻¹⁶ Ω m² in the ab plane and 41.9 along c, with a harmonic mean of 19.4."]}, "run_times": {"this_property": ["r²SCAN single point with band energies, 2 runs (8 atoms, 363 k-points): 21 s (bands at 63 k-points) and 29 s (bands at 120 k-points) on 4 vCPUs (AMD EPYC).", "r²SCAN single point with band energies (8 atoms, 363 k-points, bands at 320 k-points): 12 s on 16 vCPUs (AMD EPYC).", "BoltzTraP2, band interpolation and Boltzmann transport, 2 runs (8 atoms, 8 bands): 8 s (120 irreducible k-points) and 9 s (63 irreducible k-points) on 4 vCPUs (AMD EPYC).", "Together these used 7.7 vCPU-minutes."]}}